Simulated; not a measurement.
{"formula": "RuPtAs6", "space_group": "C2/m", "property": "band gap", "method": {"name": "HSE06, without phonons or spin–orbit coupling, but for the values that name the coupling", "program": "dft", "known_error": "In our tests HSE06 closed several narrow gaps, of up to 0.3 eV, and an optical one of 0.75 eV. A zero can also be false where the real crystal has a lower symmetry."}, "caution": "The crystal's structure or ground state is in some doubt; see the notes after the results.", "values": {"band_gap_eV": 0.0, "band_gap_with_spin_orbit_eV": 0.0}, "structure": {"cell": {"a": 12.077, "b": 8.547, "c": 8.543, "beta": 134.94}, "sites": [["Ru", "4e", 0.25, 0.25, 0], ["Pt", "4f", 0.25, 0.25, 0.5], ["As", "4i", 0.1454, 0, 0.5023], ["As", "4i", 0.1584, 0, 0.8053], ["As", "8j", 0.0051, 0.3549, 0.6562], ["As", "8j", 0.1449, 0.1513, 0.1401]], "relaxed_in": "r²SCAN", "starting_structure": "a guess, made by putting other elements into another crystal's structure, and relaxing or resizing it with learned potentials"}, "ground_state": {"method": "r²SCAN", "program": "dft", "energy_above_hull_meV_per_atom": 0, "band_gap_eV": 0.0, "band_gap_with_spin_orbit_eV": 0.0, "magnetic_order": "none"}, "notes_on_the_results": {"notes": ["The bands touch, cross or nearly do, so any gap is under 0.05 eV.", "The band edges aren't followed once the gap has closed, so how far the bands overlap or have crossed is unknown.", "When HSE06 is made self-consistent with spin–orbit coupling, any gap is still under 0.05 eV.", "The remaining notes are on the crystal's structure and ground state.", "The ground state's bands, in r²SCAN, touch or overlap only slightly, and that functional can close a real gap."]}, "run_times": {"this_property": ["HSE06 single point with band energies (16 atoms, 60 k-points, bands at 3 k-points): 48 s on 16 vCPUs (AMD EPYC).", "HSE06+SOC single point with band energies (16 atoms, 60 k-points, bands at 2 k-points): 17 min on 16 vCPUs (Intel Xeon).", "Together these used 4.7 vCPU-hours."]}}